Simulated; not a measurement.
{"formula": "NiInGa4", "space_group": "P2_1/m", "property": "optical response and colour of a metal", "method": {"name": "r²SCAN", "program": "dft", "known_error": "In our tests on 21 metals, its reflectance near 633 nm missed the measured one by 4 percentage points in the median, but by 19 to 28 in copper, TiN and AuAl₂, and in an earlier test by 38 in VN."}, "notes": ["The spectrum is that of independent particles, without local fields or spin–orbit coupling. The free electrons' damping isn't calculated, but taken as 0.1 eV. The transitions between bands are smeared by 0.1 eV, and their lifetimes, which would smooth peaks and dips, are left out.", "A reflectance is a flat surface's at normal incidence, and the colour is that of its mirror reflection in daylight. They and ε are means over polarisations. The film is free-standing and has that mean ε, and the sunlight is AM1.5G. The sphere is far smaller than the wavelength, and a value for a range is a mean over photon energy.", "The lowest plasmon is taken as the first energy at which ε₁ rises through zero with an ε₂ under 2, or under 5 if that zero is sharp. The strongest peak of energy loss can lie far higher. Over 8 eV ε₁ often grazes zero, so the plasmon can be many eV wide, and another zero could have counted. Its energy hasn't been tested against measurement."], "values": {"unscreened_plasma_energy_of_free_electrons_eV": 6.4, "least_unscreened_plasma_energy_over_polarisations_eV": 5.31, "polarisation_of_plasmon_and_onset": "in the direction in which the crystal conducts best", "lowest_plasmon_eV": 13.8, "interband_onset_eV": null, "reflectance_percent": {"450 nm": 71, "550 nm": 73, "633 nm": 75, "650 nm": 76}, "permittivity_at_633_nm": {"ε1": -21, "ε2": 29}, "interband_ε2": {"0.5 eV": 117, "0.75 eV": 98, "1 eV": 79, "1.25 eV": 59, "1.5 eV": 45, "2 eV": 28, "3 eV": 18, "5 eV": 4.5}, "plasmonic_quality_−ε1/ε2_at_633_nm": 0.73, "colour_CIELAB": {"L*": 88, "a*": 1, "b*": 2, "C*": 2}, "sunlight_absorbed_by_an_opaque_piece_percent": 24, "daylight_through_a_10_nm_film_percent": 13, "width_of_hyperbolic_range_eV": 0.0, "absorption_of_a_small_sphere_in_water_um2_per_um3": {"400 to 700 nm": 8.5, "700 to 1350 nm": 2.0}, "mean_interband_ε2_from_800_to_2500_nm": 78}, "structure": {"cell": {"a": 3.837, "b": 7.608, "c": 7.063, "beta": 97.71}, "sites": [["Ni", "2e", 0.2571, 0.25, 0.505], ["In", "2e", 0.6638, 0.25, 0.2325], ["Ga", "2a", 0, 0, 0], ["Ga", "2e", 0.3635, 0.25, 0.8449], ["Ga", "4f", 0.2125, 0.557, 0.3769]], "relaxed_in": "r²SCAN", "starting_structure": "a calculated one from the Alexandria database"}, "ground_state": {"method": "r²SCAN", "program": "dft", "energy_above_hull_meV_per_atom": 99, "magnetic_order": "none"}, "notes_on_the_results": {"notes": ["The free electrons' plasma energy is 6.40 eV (8.0 at 35° from a, 5.5 along b and 5.3 at 28° from c). The plasmon is given for light polarised in the direction in which the crystal conducts best. With the transitions between bands, the lowest plasmon lies at 13.80 eV, where that polarisation's ε₁ rises through zero and ε₂, with the free electrons' part, is 0.31.", "For light polarised in the direction in which the crystal conducts best, the ε₂ of the transitions between bands is already over 1 at 0.3 eV, the lowest energy that is looked at, so no onset is given. A clear window, in which it stays under 1 just above the plasmon, is looked for only where the plasmon lies under 5 eV.", "At 633 nm, by axis, ε is −28 + 24i at 43° from a, −24 + 28i along b and −12 + 37i at 35° from c. Depending on the polarisation, the reflectance runs from 70 to 80%, a contrast of 10 points.", "The absorption of a small sphere of it in water has no strong, clear peak between 0.5 and 5 eV, but rises to 60 μm² per μm³ by 5 eV. The sphere's plasmon needs ε₁ near −3.5 and a small ε₂."]}, "run_times": {"this_property": ["r²SCAN single point with independent-particle optics (12 atoms, 288 k-points, 72-point k-mesh for the optics, 157 bands, k·p interpolation between the k-points): 72 s on 16 vCPUs (AMD EPYC)."]}}